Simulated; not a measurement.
{"formula": "Ti8CrGa2", "space_group": "Immm", "property": "relaxed structure and formation energy", "method": {"name": "r²SCAN", "program": "dft", "known_error": "On magnetic metals in our tests, it missed measured formation enthalpies by 0.08 eV per atom and volumes by 2% on average. Its competing phases and elements may have used any of our builds. Put on one zero, their energies agreed within 0.13 meV per atom in nine of ten, but about one magnetic run in fifty ended in another state."}, "notes": ["A learned potential took the relaxation's first steps, and DFT finished it. No distortion of lower symmetry was looked for, except any that an order of spins or orbitals brings, so the crystal may be unstable against one.", "The hull is built from a list of measured and predicted phases of these elements, in the same method. Most of those were relaxed by a learned potential and then loosely by DFT, which in a few left the potential's cell as it was.", "In our tests the cohesive energies of 22 transition metals missed by 0.4 eV per atom on average, and a compound carries its elements' errors in proportion.", "The states at the Fermi level are averaged over about 0.1 eV.", "A label such as Ti1 counts that element's sites, in the structure's order.", "Our list of phases has no other structure of this formula, so none was compared.", "r²SCAN puts the magnetic metals Cr, Fe and Co too low in energy beside many of their compounds, so one that has been made can seem unstable, most of all where that element is among its competing phases. In our tests, the formation energies of CoSb, Co₂P, Zr₂Co, HfCo₂, FeGe, FeSi and Cr₃Si lay about 0.1 to 0.2 eV per atom above measured ones, but those of Pt's alloys with Cr or Fe (CrPt₃, FePt, FePt₃ and Fe₃Pt) lay about as far below.", "r²SCAN can give a metal moments that are too large, or that the real one lacks, and can choose the wrong order."], "caution": "Some of these results are doubtful; see the notes after them.", "values": {"formation_energy_eV_per_atom": -0.187, "energy_above_hull_meV_per_atom": 65, "cohesive_energy_eV_per_atom": 4.43, "band_gap_eV": 0.0, "states_at_fermi_level_per_eV_per_atom": 0.73, "unenhanced_sommerfeld_coefficient_mJ_per_K2_per_mol_of_atoms": 1.72, "density_g_per_cm3": 5.29, "volume_Å3_per_atom": 16.38, "magnetic_order": "antiferromagnetic", "kind_of_order_is_decided_in_this_method": true, "net_moment_μB_per_formula_unit": 0.0, "dimensions_of_bonding": 3, "is_polar": false, "nearest_neighbours_Å": {"Ti–Cr": 2.37, "Ti–Ga": 2.78, "Ti–Ti": 2.78}, "neighbours": {"Ti1": "8 Ti at 2.78 to 3.20 Å, 2 Cr at 2.80 Å and 2 Ga at 2.82 Å", "Ti2": "8 Ti (2 at 2.78, 2 at 2.84 and 4 at 2.88 Å), 4 Ga (2 at 2.90 and 2 at 3.03 Å) and 2 Cr at 3.24 Å", "Ti3": "1 Cr at 2.37 Å, 8 Ti (6 at 2.78 to 2.88 and 2 at 3.28 to 3.43 Å) and 3 Ga (2 at 2.78 and 1 at 2.84 Å)", "Cr": "12 Ti (4 at 2.37, 4 at 2.80 and 4 at 3.24 Å)", "Ga": "12 Ti at 2.78 to 3.03 Å [anticuboctahedron]"}, "lowest_mixture_of_other_formulas": [{"formula": "Ti3Ga", "space_group": "P6_3/mmc", "share_of_atoms": 0.727, "formation_energy_eV_per_atom": -0.346, "structure_is_from": "the Materials Project"}, {"formula": "Ti", "share_of_atoms": 0.182}, {"formula": "Cr", "share_of_atoms": 0.091}], "energy_above_that_mixture_meV_per_atom": 65}, "structure": {"cell": {"a": 4.6, "b": 6.055, "c": 12.937}, "sites": [["Ti", "4g", 0, 0.264, 0], ["Ti", "4i", 0, 0, 0.1762], ["Ti", "8l", 0, 0.2294, 0.3675], ["Cr", "2b", 0, 0.5, 0.5], ["Ga", "4j", 0.5, 0, 0.3121]], "relaxed_in": "r²SCAN", "before_relaxation": {"source": "a calculated one from the Alexandria database", "space_group": "Immm", "cell": {"a": 4.607, "b": 6.009, "c": 12.923}, "sites": [["Ti", "4g", 0, 0.2597, 0], ["Ti", "4i", 0, 0, 0.1774], ["Ti", "8l", 0, 0.2302, 0.3674], ["Cr", "2b", 0, 0.5, 0.5], ["Ga", "4j", 0.5, 0, 0.312]]}}, "notes_on_the_results": {"notes": ["The formation energy is relative to ω-Ti (lower in r²SCAN than its usual form), antiferromagnetic bcc Cr and α-Ga.", "In its magnetic order, a distortion shifts atoms by up to 0.02 Å, which is averaged out in the structure that is given."]}, "run_times": {"relaxation_and_ground_state": ["The learned potential PET-OMat, first guess at the structure, which DFT may not use (11 atoms): 8 s on 4 vCPUs (AMD EPYC).", "r²SCAN single point, 3 runs (11 atoms, spin-polarised): from 37 s (48 k-points) to 2.2 min (192 k-points, light settings) on 4 vCPUs (AMD EPYC), summing to 4.2 min.", "r²SCAN single point, 3 runs (22 atoms, spin-polarised, light settings): from 90 s (120 k-points) to 1.9 min (96 k-points) on 16 vCPUs (AMD EPYC), summing to 4.9 min.", "r²SCAN relaxation, 3 runs (spin-polarised): from 24 s (11 atoms, 240 k-points, 6 steps) to 47 s (22 atoms, 120 k-points, 6 steps) on 16 vCPUs (AMD EPYC), summing to 98 s.", "r²SCAN single point, 15 runs (11 atoms, light settings): from 9 s (200 k-points) to 80 s (200 k-points, spin-polarised) on 4 vCPUs, summing to 7.9 min.", "r²SCAN single point, 12 runs (spin-polarised): from 17 s (22 atoms, 100 k-points, light settings) to 52 s (22 atoms, 120 k-points, light settings) on 16 vCPUs (AMD EPYC), summing to 5.6 min.", "r²SCAN single point with band energies (22 atoms, 288 k-points, bands at 196 k-points, spin-polarised): 93 s on 16 vCPUs (AMD EPYC).", "Together these used 4.5 vCPU-hours."]}}